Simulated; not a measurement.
{"formula": "RbSnBrCl2", "space_group": "P2_1/m", "property": "electric field gradients and quadrupole couplings", "method": {"name": "r²SCAN+rVV10", "program": "dft", "known_error": "In our tests on 74 crystals, 83 quadrupole couplings of various elements lay typically 10% from the measured ones, and within 25% four times in five, though small ones can be far off."}, "notes": ["The gradients are for atoms at rest. Vzz is the tensor's principal value of largest size. A coupling is the size of eQVzz/h, for the isotope's tabulated quadrupole moment Q (Stone, IAEA, INDC(NDS)-0833, 2021).", "Spin–orbit coupling is left out, which can move the gradients at and beside Sn. In our tests it moved some heavy elements' by next to nothing, and Bi's in Bi₂Se₃ by over half.", "The remaining notes are on the crystal's structure and ground state.", "The gap of a halide in r²SCAN+rVV10 is typically 25 to 35% too narrow, by our tests."], "values": {"sites": {"Rb": {"Vzz_1e21_V_per_m2": -0.99, "asymmetry": 0.3, "isotope": "87Rb", "quadrupole_coupling_size_MHz": 3.21, "highest_NQR_line_MHz": 1.63}, "Sn": {"Vzz_1e21_V_per_m2": -17.0, "asymmetry": 0.2}, "Br": {"Vzz_1e21_V_per_m2": 25.3, "asymmetry": 0.15, "isotope": "79Br", "quadrupole_coupling_size_MHz": 189, "highest_NQR_line_MHz": 94.8}, "Cl": {"Vzz_1e21_V_per_m2": 12.1, "asymmetry": 0.05, "Vzz_axis": "towards a neighbouring Sn", "isotope": "35Cl", "quadrupole_coupling_size_MHz": 23.9, "highest_NQR_line_MHz": 11.9}}}, "structure": {"cell": {"a": 5.971, "b": 7.034, "c": 8.019, "beta": 104.9}, "sites": [["Rb", "2e", 0.1791, 0.25, 0.3106], ["Sn", "2e", 0.4022, 0.25, 0.8896], ["Br", "2e", 0.8509, 0.25, 0.8696], ["Cl", "4f", 0.3056, 0.5059, 0.6689]], "relaxed_in": "r²SCAN+rVV10", "starting_structure": "a calculated one, made by putting other elements into a structure from the Materials Project or the Crystallography Open Database and relaxing it with the learned potential PET-OMat"}, "ground_state": {"method": "r²SCAN+rVV10", "program": "dft", "energy_above_hull_meV_per_atom": 12, "magnetic_order": "none"}, "notes_on_the_results": {"notes": ["Among the atoms of Cl, Vzz lies along 2 different directions.", "By Löwdin's projections, Cl's p orbital along the axis of Vzz holds 1.66 electrons, and the two across it 1.93 each on average. These counts move charge from anions to cations, so they compare only between sites with like neighbours, and to about 0.03 electron. In our tests such counts followed large changes of a gradient, but not always those of about 10%."]}, "run_times": {"this_property": ["r²SCAN+rVV10 single point with electric field gradients (10 atoms, 120 k-points): 6 s on 16 vCPUs (Intel Xeon).", "r²SCAN+rVV10 single point (10 atoms, 120 k-points): 13 s on 16 vCPUs (Intel Xeon).", "Together these used 5.1 vCPU-minutes."]}}